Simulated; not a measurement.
{"formula": "LiTi2O4", "space_group": "Fd-3m", "property": "the optical frequencies, with the atoms that move in each", "method": {"name": "lattice dynamics at Γ, starting from the crystal as relaxed in vdW-DF-cx", "program": "VASP 6.6.1", "run_in": "vdW-DF-cx", "as_run": ["VASP calculated the vibrations at Γ from displacements in vdW-DF-cx, for the relaxed crystal."], "in_general": "The harmonic frequencies at the zone centre of the primitive cell are calculated in the ground state's own method and magnetic order, for a metal or an insulator. They leave out the longitudinal shift, anharmonicity and the rest of the zone, so they can't show that a crystal is stable. Against 15 or more crystals' measurements, r²SCAN's and HSE06's highest frequency was typically 2 or 3% off, more if soft. Our DFT code gives the force constants, or VASP the forces on displaced atoms, from which our own scripts take them. The scripts impose the crystal's symmetry and the acoustic sum rule, and find the modes."}, "notes": ["VASP calculated the vibrations at Γ from displacements in vdW-DF-cx, for the relaxed crystal."], "values": {"lowest_optical_vibration_at_Γ_in_cm⁻¹": 119, "highest_vibration_at_Γ_without_the_longitudinal_shift_in_cm⁻¹": 629}, "structure": {"origin_choice": 2, "cell": {"a": 8.375}, "sites": [["Li", "8a", 0.125, 0.125, 0.125], ["Ti", "16d", 0.5, 0.5, 0.5], ["O", "32e", 0.2623, 0.2623, 0.2623]], "relaxed_in": "vdW-DF-cx", "starting_structure": "a measured one from the Crystallography Open Database"}, "notes_on_the_results": {"notes": ["Optical vibrations at Γ in cm⁻¹, each with the element that has the largest share of its kinetic energy: 119 (×3, 89% Ti), 207 (×2, 100% Ti), 278 (×3, 64% Ti), 366 (×3, 89% O), 371 (×3, 80% Li), 372 (×2, 100% O), 389 (×3, 41% O), 402 (×3, 100% O), 430 (×3, 45% O), 469 (×2, 100% O), 480 (×3, 81% O), 500 (79% Ti), 538 (×3, 100% O), 567 (×3, 61% O), 596 (79% O), 629 (100% O).", "Each element's frequency in cm⁻¹, if one of its atoms moved in every primitive cell, all in step, with the other atoms held, as a root mean square over sites and directions: Li 385, Ti 312 and O 450. The root mean square of all the frequencies at Γ, with the three acoustic ones as zero, is 406 cm⁻¹."]}, "run_times": {"this_calculation": ["VASP, vdW-DF-cx forces in one displaced cell for Γ phonons, 4 runs (14 atoms, 9×9×9 k-mesh): 6.3 to 9.8 min each on 16 vCPUs, summing to 34 min."]}}